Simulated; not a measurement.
{"fragment": "CF", "formula": "CF", "face": "Rh(211)", "about": "Part of a network of reactions for the thermal atomic layer deposition of Rh on itself. The slab was cut from the crystal at rev-vdW-DF2's lattice (a = 3.811 Å), and is 8.4 Å thick, with its lowest 50% of atoms held. It has (111) terraces three atoms wide, between (100) steps. In rev-vdW-DF2's tests of this slab with Cl, CO and an adatom, a finer k-mesh than the energies' moved an energy of adsorption by up to 0.02 eV (1.3%), a wider cell (where the site was the same) by 0.006 eV (0.4%), and more held layers by 0.03 eV (1.7%), where the percentages are of those energies' mean size. The clean slab has no moment in rev-vdW-DF2, but r²SCAN+rVV10 has a magnetic state that is 2 meV an atom lower, which isn't used.", "method": "Plane-wave PAW DFT. rev-vdW-DF2 made the structures and vibrations, from starts that learned potentials proposed, and r²SCAN+rVV10, optB88-vdW and RPBE are single points on those structures. optB88-vdW is close kin to rev-vdW-DF2, so their agreement shows little, and RPBE has no dispersion, so it binds large fragments too weakly. A star marks what is adsorbed. Each fragment is alone in its cell on a clean face, where a film that grows is crowded and rough. Energies are electronic, with no zero-point energy unless they say so. The slab is Rh72, with its lowest 36 atoms held, in a cell of 1.07 nm² by 25 Å, with a dipole correction. Its k-mesh is 2×2 shifted for structures and 3×3 for energies, which are extrapolated from a Gaussian smearing of 0.2 eV. Each energy had a search for lower electronic states. rev-vdW-DF2's also tested for a magnet, and the other methods have spin only where it found one. Free molecules and solids were relaxed in rev-vdW-DF2 too, in cells and meshes of their own, and each method has one cutoff for them and the slab. Atoms count as bonded within 1.22 times the sum of their covalent radii plus 0.1 Å, and hollows of different stacking aren't told apart. Wavenumbers are with the slab held still, so by the reduced mass the stretch of a bond to one of its atoms is too low, by up to about half where that atom is much the lighter.", "search": "The learned potential PET-MAD relaxed 40 starts, which were made by docking it at random sites. It then tried 16 changes to the lowest. Another learned potential relaxed 48 more starts. DFT relaxed 4 of the proposed structures.", "known_errors": ["Against 9 binding energies of H, O and small molecules on Ru, Rh and Ir, derived from measurements, the mean absolute error was 0.33 eV (29% of the mean size) in rev-vdW-DF2, 0.49 (43%) in r²SCAN+rVV10, 0.33 (29%) in optB88-vdW and 0.29 (25%) in RPBE. In rev-vdW-DF2, all of them were too strong. RPBE's error is mostly that of NH₃ and two alkanes, which it binds too weakly or not at all. In rev-vdW-DF2, 7 differences between them of over 0.2 eV (0.61 on average) were 25% off, and 100% had the right sign. So rev-vdW-DF2 missed our pass mark (0.2 eV and 25%, with differences under 50% off and 85% right in sign). Trends between faces are barely tested. No measured case had a halogen, a precursor or a large ligand, or was on Mo or a compound.", "A random 75 early fragments were searched again, about three times as hard and from another seed. In rev-vdW-DF2 that found a state over 0.1 eV lower (3% of a mean formation energy) in 6 of them, by at most 0.8 eV. The larger ones among them had had about 50 to 65 starts on PET-MAD, where later ones have 112."], "formation_energy_eV": {"reaction": "CH4(g) + HF(g) → CF* + 2.5 H2(g)", "rev-vdW-DF2": 1.12, "r²SCAN+rVV10": 1.17, "optB88-vdW": 1.15, "RPBE": 1.61, "range": "0.49 eV, 39% of their mean size (0.05 eV without RPBE)", "signs": "agree"}, "in_rev-vdW-DF2": {"bonded": "C to 3 Rh", "bonds_to_the_slab_Å": {"C1–Rh(s)": [1.97, 1.97, 1.98]}, "own_bonds_Å": {"C1–F2": 1.34}, "bader_charge_e": -0.33, "bader_charges_e": {"C1": 0.29, "F2": -0.62}, "work_function_eV": {"clean": 5.15, "with_it": 5.29}, "d_band_centre_of_the_bonded_atoms_when_clean_eV": -1.68, "largest_move_of_a_slab_atom_Å": 0.11, "wavenumbers_cm-1": "148 150 361 480 505 1081", "poses_and_their_eV_above_it_on_the_structures_mesh": [["C to 3 Rh", 0.0], ["C to 4 Rh", 0.04], ["C to 3 Rh", 0.07], ["C to 3 Rh", 0.23]], "structure_Å": "C1 0.00 0.00 0.93; F2 -0.26 -0.32 2.21; Rh(s) -0.75 -0.92 -0.65; Rh(s) -0.41 1.72 0.08; Rh(s) 1.77 -0.06 0.08"}, "run_times": ["a search for a fragment's poses with the learned potential PET-MAD (74 atoms): 115 s on 16 vCPUs (Intel Xeon).", "relaxations with a learned potential, and not DFT (74 atoms): 6 s on one shared H100.", "rev-vdW-DF2 relaxation of a slab, 5 runs (72 to 74 atoms): 34 to 181 s each on 16 vCPUs (AMD EPYC, Intel Xeon).", "rev-vdW-DF2 single point on a slab, with a search for lower electronic states, 4 runs (72 to 74 atoms): 25 to 365 s each on 16 vCPUs (AMD EPYC).", "r²SCAN+rVV10 single point on a slab, with a search for lower electronic states, 2 runs (72 to 74 atoms): 122 to 151 s each on 16 vCPUs (AMD EPYC).", "optB88-vdW single point on a slab, with a search for lower electronic states, 2 runs (72 to 74 atoms): 38 to 165 s each on 16 vCPUs (AMD EPYC, Intel Xeon).", "RPBE single point on a slab, with a search for lower electronic states, 2 runs (72 to 74 atoms): 29 to 53 s each on 16 vCPUs (AMD EPYC, Intel Xeon).", "rev-vdW-DF2 force constants of an adsorbate by finite differences in the DFT code (74 atoms): 263 s on 16 vCPUs (Intel Xeon)."]}